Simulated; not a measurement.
{"formula": "TaCo4Pd", "space_group": "F-43m", "property": "magnetic ground state among collinear orders", "method": {"name": "r²SCAN", "program": "dft", "known_error": "On metals of V to Ni other than oxides and halides in our tests, it told rightly whether a magnet has a net moment or is an antiferromagnet in 82 of 96, made strong magnets' net moments 14% too large on average, and gave moments to 13 of 22 that have no magnetic order. Its competing phases and elements may have used any of our builds. Put on one zero, their energies agreed within 0.13 meV per atom in nine of ten, but about one magnetic run in fifty ended in another state."}, "notes": ["The moments are spins alone, and a site's is that within a sphere whose radius is about 0.4 of its atom's shortest bond.", "The values with spin–orbit coupling rest on a further run, with no atom moved and the spins started along c. All the others leave it out.", "Moments that are too large can reverse the polarisation's sign, as they do in iron.", "r²SCAN puts the magnetic metals Cr, Fe and Co too low in energy beside many of their compounds, so one that has been made can seem unstable, most of all where that element is among its competing phases.", "In our tests r²SCAN made most magnetic metals' net moments too large, a few by over half. A weak moment can be several times too large, and even a large one may not be real."], "caution": "Some of these results are doubtful; see the notes after them.", "values": {"magnetic_order": "ferromagnetic", "kind_of_order_is_decided_in_this_method": true, "net_moment_μB_per_formula_unit": 6.3, "magnetisation_T": 0.98, "site_moments_μB": {"Ta": -0.44, "Co": 1.83}, "spin_polarisation_at_fermi_level_percent": -51, "with_spin_orbit": {"sizes_of_spin_moments_μB": {"Ta": 0.47, "Co": 1.79}, "net_spin_moment_μB_per_formula_unit": 6.05}, "without_it_on_the_same_k_points": {"sizes_of_spin_moments_μB": {"Ta": 0.48, "Co": 1.79}, "net_spin_moment_μB_per_formula_unit": 6.04}, "list_of_orders": [{"order": "parallel spins", "energy_meV_per_magnetic_atom": 0}, {"order": "spins opposed in none of the Co–Co pairs at 2.35 Å and half at 2.38 Å", "energy_meV_per_magnetic_atom": 84}, {"order": "spins opposed in half of the Co–Co pairs at 2.35 Å and none at 2.38 Å", "energy_meV_per_magnetic_atom": 89}, {"order": "spins opposed in none of the Co–Co pairs at 2.35 Å and 2/3 at 2.38 Å", "energy_meV_per_magnetic_atom": 114}]}, "structure": {"cell": {"a": 6.691}, "sites": [["Ta", "4a", 0, 0, 0], ["Co", "16e", 0.6256, 0.6256, 0.6256], ["Pd", "4c", 0.25, 0.25, 0.25]], "relaxed_in": "r²SCAN", "starting_structure": "a calculated one from the Alexandria database"}, "ground_state": {"method": "r²SCAN", "program": "dft", "energy_above_hull_meV_per_atom": 30}, "notes_on_the_results": {"notes": ["By their coarse meshes of k-points, the list's energies can be several meV off.", "The polarisation is averaged over about 0.1 eV, and is negative since it favours the minority spin.", "The opposed moments on Ta are too small to count in the order's name, and over 0.5 μB they would make it ferrimagnetic.", "This is the lowest state found from nine collinear starts. The list's distances and energies, per Co, are from rougher runs with fewer k-points, on the structure relaxed from parallel spins. With the two compared states relaxed and with the full k-points, the best other state (spins opposed in half of the pairs at 2.35 Å and none at 2.38 Å) lies 61 meV per Co higher. The list leaves out further states, from +132 up.", "The best other state, which lay at +89 meV per Co in the rougher runs, has relaxed into a structure that differs from the ground state's by a strain of up to 2.1% and shifts of up to 0.07 Å. A start with parallel spins that is relaxed from there reaches no clearly lower form."]}}